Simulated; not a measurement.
{"formula": "Fe2Co2Ge", "space_group": "R-3m", "property": "surface energy and work function", "of": {"face": "(0 1 -1 5)", "termination": "Fe2Co2Ge, with Fe2Co2Ge at 2.03 Å beneath it as cut"}, "method": {"name": "r²SCAN on a slab", "program": "dft", "known_error": "In our r²SCAN tests on four faces of Fe and Ni, work functions were 0.25 to 1.0 eV too low, and Fe's mean surface energy matched measurement; other magnets' are untested."}, "notes": ["The slab was started in the crystal's magnetic order, and no other was tried at the face.", "The surface stress is rough: in our test on one face of a metal, it went from 0.8 to 1.9 N/m with the mesh and the thickness.", "The moments are sizes, for each element's outermost atoms, however deep those lie. Each is within a sphere whose radius is about 0.4 of its atom's shortest bond, so a change in that bond at the face changes the value by that alone.", "The cut breaks 28.0 Fe–Co (2.44 to 2.88 Å), 21.0 Fe–Ge (2.56 to 2.83 Å), 10.5 Co–Co (2.49 to 2.87 Å), 7.0 Co–Ge (2.46 Å) and 3.5 Fe–Fe (2.49 Å) bonds per nm², for the two new faces together.", "The slab is bare and stoichiometric. A learned potential (PET-OMat) chose its cut and starting positions, from which r²SCAN relaxed it. A reconstruction may have been missed, and no other thickness was tried.", "The remaining notes are on the crystal's structure and ground state.", "r²SCAN puts the magnetic metals Cr, Fe and Co too low in energy beside many of their compounds, so one that has been made can seem unstable, most of all where that element is among its competing phases.", "r²SCAN can give a metal moments that are too large, or that the real one lacks, and can choose the wrong order."], "values": {"surface_energy_J_per_m2": 1.98, "work_function_eV": 4.72, "tensile_surface_stress_averaged_over_directions_N_per_m": 2.3, "outer_atoms_move_out_from_slab_middle_A": {"Co": -0.07, "Fe": -0.03, "Ge": 0.14}, "moment_within_spheres_of_topmost_atoms_μB": {"Co": 1.75, "Fe": 2.99}, "their_moment_within_spheres_in_the_crystal_μB": {"Co": 1.65, "Fe": 2.85}}, "structure": {"cell": {"a": 4.004, "c": 12.559}, "sites": [["Fe", "6c", 0, 0, 0.2039], ["Co", "6c", 0, 0, 0.4009], ["Ge", "3a", 0, 0, 0]], "relaxed_in": "r²SCAN", "starting_structure": "a calculated one from the Alexandria database", "slab": {"atoms": 30, "thickness_A": 12.2, "surface_cell": {"a": 4.0, "b": 7.41, "gamma": 74.3}}}, "ground_state": {"method": "r²SCAN", "program": "dft", "energy_above_hull_meV_per_atom": 54, "magnetic_order": "ferromagnetic"}, "run_times": {"this_property": ["The learned potential PET-OMat, first guess at the structure, which DFT may not use (5 atoms): 6 s on 4 vCPUs (AMD EPYC).", "The learned potential PET-OMat, screening and relaxations of candidate slabs, 3 runs (at most 96 atoms): from 25 s (1 face) to 87 s (15 faces) on 16 vCPUs, summing to 2.4 min.", "r²SCAN relaxation in a fixed cell, 2 runs (spin-polarised, cell with vacuum, 5 steps): 7 s (30 atoms, 45 k-points) and 8 s (40 atoms, 40 k-points) on one H100 GPU.", "r²SCAN relaxation in a fixed cell, 3 runs (spin-polarised, cell with vacuum): from 18 s (15 atoms, 81 k-points, 4 steps) to 85 s (20 atoms, 81 k-points, 5 steps) on 16 vCPUs (AMD EPYC), summing to 3.0 min.", "r²SCAN single point, 2 runs (spin-polarised): 3.6 min (10 atoms, 1,920 k-points) and 9.4 min (30 atoms, 112 k-points, cell with vacuum) on 4 vCPUs.", "r²SCAN single point, 7 runs (spin-polarised): from 21 s (5 atoms, 3,136 k-points) to 4.1 min (40 atoms, 96 k-points, cell with vacuum) on 16 vCPUs, summing to 10 min.", "r²SCAN single point (5 atoms, 3,584 k-points, spin-polarised): 5.3 min on 4 vCPUs (Intel Xeon Platinum 8259CL).", "Together these used 5.4 vCPU-hours and 15 s of an H100.", "These runs were for 5 cuts of its faces together."]}}